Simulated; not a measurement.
{"fragment": "SiHF3", "formula": "SiHF3", "face": "MnP-type RhSi(011)", "about": "Part of a network of reactions for the thermal atomic layer deposition of RhSi on itself. The slab was cut from the crystal at rev-vdW-DF2's lattice (a = 5.570, b = 3.107, c = 6.393 Å), and is 7.0 Å thick, with its lowest 50% of atoms held and Si outermost. In rev-vdW-DF2 it had the lowest surface energy of 38 endings of 9 low-index faces that aren't polar, each in its smallest cell, at chemical potentials midway between those of the film's equilibria with its two neighbouring solids. In rev-vdW-DF2's tests of this slab with Cl, CO and an adatom, a finer k-mesh than the energies' moved an energy of adsorption by up to 0.02 eV (1.2%), and more held layers by 0.05 eV (3.8%), where the percentages are of those energies' mean size. The film is taken to be this form of the crystal, though it may grow in another, or be amorphous.", "method": "Plane-wave PAW DFT. rev-vdW-DF2 made the structures and vibrations, from starts that learned potentials proposed, and r²SCAN+rVV10, optB88-vdW and RPBE are single points on those structures. optB88-vdW is close kin to rev-vdW-DF2, so their agreement shows little, and RPBE has no dispersion, so it binds large fragments too weakly. A star marks what is adsorbed. Each fragment is alone in its cell on a clean face, where a film that grows is crowded and rough. Energies are electronic, with no zero-point energy unless they say so. The slab is Rh48Si48, with its lowest 48 atoms held, in a cell of 1.58 nm² by 25 Å, with a dipole correction. Its k-mesh is 2×2 shifted for structures and 2×2 shifted for energies, which are extrapolated from a Gaussian smearing of 0.2 eV. Each energy had a search for lower electronic states. rev-vdW-DF2's also tested for a magnet, and the other methods have spin only where it found one. Free molecules and solids were relaxed in rev-vdW-DF2 too, in cells and meshes of their own, and each method has one cutoff for them and the slab. Atoms count as bonded within 1.22 times the sum of their covalent radii plus 0.1 Å, and hollows of different stacking aren't told apart. Wavenumbers are with the slab held still, so by the reduced mass the stretch of a bond to one of its atoms is too low, by up to about half where that atom is much the lighter.", "search": "The learned potential PET-MAD relaxed 112 starts, which were made by bringing the free molecule down onto the face, so a form that lies behind a barrier isn't among them. It then tried 64 changes to the lowest. Another learned potential relaxed 144 more starts. DFT relaxed 5 of the proposed structures.", "known_errors": ["Against 9 binding energies of H, O and small molecules on Ru, Rh and Ir, derived from measurements, the mean absolute error was 0.33 eV (29% of the mean size) in rev-vdW-DF2, 0.49 (43%) in r²SCAN+rVV10, 0.33 (29%) in optB88-vdW and 0.29 (25%) in RPBE. In rev-vdW-DF2, all of them were too strong. RPBE's error is mostly that of NH₃ and two alkanes, which it binds too weakly or not at all. In rev-vdW-DF2, 7 differences between them of over 0.2 eV (0.61 on average) were 25% off, and 100% had the right sign. So rev-vdW-DF2 missed our pass mark (0.2 eV and 25%, with differences under 50% off and 85% right in sign). Trends between faces are barely tested. No measured case had a halogen, a precursor or a large ligand, or was on Mo or a compound.", "A random 75 early fragments were searched again, about three times as hard and from another seed. In rev-vdW-DF2 that found a state over 0.1 eV lower (3% of a mean formation energy) in 6 of them, by at most 0.8 eV. The larger ones among them had had about 50 to 65 starts on PET-MAD, where later ones have 112."], "first_starts_that_became_something_else_on_PET-MAD": {"SiF3* + H*": 3}, "adsorption_energy_eV": {"reaction": "SiHF3(g) → SiHF3*", "rev-vdW-DF2": -0.24, "r²SCAN+rVV10": -0.31, "optB88-vdW": -0.31, "RPBE": 0.13, "range": "0.44 eV, 178% of their mean size (0.07 eV without RPBE)", "signs": "differ, but only by RPBE's"}, "formation_energy_eV": {"reaction": "3 HF(g) + SiH4(g) → SiHF3* + 3 H2(g)", "rev-vdW-DF2": -4.15, "r²SCAN+rVV10": -4.46, "optB88-vdW": -4.38, "RPBE": -3.39, "range": "1.07 eV, 26% of their mean size (0.31 eV without RPBE)", "signs": "agree"}, "desorption": {"about": "Whole, by detailed balance with an ideal gas, assuming that every collision sticks with no barrier, on 15 sites a nm². It may react sooner. The adsorbate's atoms vibrate harmonically on a rigid slab, with imaginary modes and those under 50 cm⁻¹ raised to that, which understates the entropy of what is loosely bound.", "°C": [200, 300, 400], "rev-vdW-DF2_zero_point_change_on_adsorbing_eV": 0.01, "free_energy_of_adsorption_at_10_Pa_eV": {"rev-vdW-DF2": [0.85, 1.06, 1.27], "r²SCAN+rVV10": [0.78, 1.0, 1.21], "optB88-vdW": [0.78, 0.99, 1.2]}, "log10_rate_constant_per_s": {"rev-vdW-DF2": [13.0, 13.2, 13.4], "r²SCAN+rVV10": [12.3, 12.7, 12.9], "optB88-vdW": [12.2, 12.6, 12.8], "range": [0.8, 0.6, 0.6]}, "unbound_at_this_structure_or_too_weakly_bound_for_a_rate_in": ["RPBE"]}, "in_rev-vdW-DF2": {"bonded": "no bond to the slab", "bonds_to_the_slab_Å": "none, and the nearest contact is 2.70 Å", "own_bonds_Å": {"F1–Si2": 1.59, "Si2–H3": 1.47, "Si2–F4": 1.59, "Si2–F5": 1.59}, "bader_charge_e": -0.06, "bader_charges_e": {"F1": -0.85, "Si2": 3.14, "H3": -0.65, "F4": -0.84, "F5": -0.86}, "work_function_eV": {"clean": 4.84, "with_it": 5.0}, "largest_move_of_a_slab_atom_Å": 0.02, "wavenumbers_cm-1": "14 18 28 37 46 53 285 291 396 780 787 799 930 943 2228", "poses_and_their_eV_above_it_on_the_structures_mesh": [["no bond to the slab", 0.0], ["no bond to the slab", 0.02]], "structure_Å": "F1 0.00 0.00 2.94; Si2 -0.33 -1.54 3.09; H3 0.42 -2.35 2.11; F4 0.03 -1.98 4.57; F5 -1.90 -1.74 2.90"}, "run_times": ["a search for a fragment's poses with the learned potential PET-MAD (101 atoms): 403 s on 16 vCPUs (AMD EPYC).", "relaxations with a learned potential, and not DFT (101 atoms): 17 s on one shared H100.", "rev-vdW-DF2 relaxation of a slab, 6 runs (96 to 101 atoms): 34 to 207 s each on 16 vCPUs (AMD EPYC).", "rev-vdW-DF2 single point on a slab, with a search for lower electronic states, 3 runs (96 to 101 atoms): 30 to 250 s each on 16 vCPUs (AMD EPYC).", "r²SCAN+rVV10 single point on a slab, with a search for lower electronic states, 2 runs (96 to 101 atoms): 138 to 220 s each on 16 vCPUs (AMD EPYC).", "optB88-vdW single point on a slab, with a search for lower electronic states, 2 runs (96 to 101 atoms): 26 to 59 s each on 16 vCPUs (AMD EPYC).", "RPBE single point on a slab, with a search for lower electronic states, 2 runs (96 to 101 atoms): 19 to 42 s each on 16 vCPUs (AMD EPYC).", "rev-vdW-DF2 force constants of an adsorbate by finite differences in the DFT code (101 atoms): 719 s on 16 vCPUs (AMD EPYC)."]}